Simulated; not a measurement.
{"formula": "TiO2", "space_group": "C2/m", "property": "point defect", "of": {"defect": "Al on Ti's site", "site": ["Ti", "4i", 0.1944, 0, 0.7827]}, "method": {"name": "r²SCAN supercell at one k-point, searched from several starting structures in PBEsol, relaxed in VASP, given its energies by single points in our DFT code, corrected for its size, and set against HSE06's band edges", "program": "VASP 6.6.1 for the supercells' structures, with our DFT code for their energies, our DFT code for the band edges and the permittivity, and pydefect 0.10.1 for the correction", "known_error": "Twenty-four acceptors' levels were 0.26 eV from measured ones on average, and mostly too deep; formation energies were 0.5 eV off for Schottky and Frenkel pairs, nearly all in halides, and a like calculation of neutral oxygen vacancies was 0.8 eV off. All those tests but the oxygen vacancies' had VASP's energies for the supercells, and not our DFT code's. The cells weren't relaxed again in our DFT code, which would usually change the energies only slightly. A capture's relaxation and emission peak are more sensitive to that."}, "notes": ["Each charge's spin was chosen in PBEsol, at a k-point that splits degenerate levels, so a higher one may be the true one. Only the nearest neighbours are listed, so longer bonds may be left out. In such a compound of Ti, HSE06's gap may be too wide as well as too narrow, and the levels' depths err with it. The edges' error also passes into the formation energies of charged states, and of those with a shallow or localised carrier.", "The remaining notes are on the crystal's structure and ground state.", "In a wide-gap oxide of Ti, V, Nb, Ta, Mo or W, the gap in r²SCAN is typically 0 to 15% below the measured edge of absorption, by our tests."], "caution": "Some of these results are doubtful; see the notes after them.", "values": {"host_band_gap_eV": 4.38, "stable_charges": [0, -1], "further_charges_may_be_stable": true, "transition_levels": [{"charges": "0/-1", "above_valence_band_eV": 1.11, "below_conduction_band_eV": 3.27}], "formation_energy_with_fermi_level_at_valence_band_top_eV": {"0": 1.85, "-1": 2.96}, "formation_energy_with_fermi_level_in_mid_gap_eV": 0.77, "growth_for_these_energies": {"favours_the_defect": "most", "chemical_potentials_from_elements_at_0_K_eV": {"Al": -6.62, "Ti": -7.77}, "in_equilibrium_with": ["O₂ gas at 1000 K and 1 bar", "solid Al₂O₃ from the Materials Project"]}, "unpaired_electrons": {"0": 1, "-1": 0}, "capture_of_a_carrier": {"charge_before": 0, "captures": "electron", "zero_phonon_line_eV": 3.27, "relaxation_energy_eV": 1.4, "mean_phonon_energy_meV": 65, "huang_rhys_factor": 21.4, "classical_barrier_to_nonradiative_capture_eV": 0.63, "emission_peak_if_radiative_eV": 1.87, "emission_width_at_300_K_eV": 0.77}}, "structure": {"cell": {"a": 12.187, "b": 3.733, "c": 6.561, "beta": 107.01}, "sites": [["Ti", "4i", 0.1007, 0, 0.2097], ["Ti", "4i", 0.1944, 0, 0.7827], ["O", "4i", 0.0583, 0, 0.8705], ["O", "4i", 0.133, 0, 0.5036], ["O", "4i", 0.264, 0, 0.1531], ["O", "4i", 0.3615, 0, 0.7942]], "relaxed_in": "r²SCAN", "starting_structure": "a calculated one from the Materials Project"}, "ground_state": {"method": "r²SCAN", "program": "our DFT code", "energy_above_hull_meV_per_atom": 0, "magnetic_order": "none"}, "notes_on_the_results": {"notes": ["Charges from +1 to −1 were calculated, in a supercell of 96 atoms whose images lie 9.9 Å apart. There, at one mean-value k-point, away from Γ, VASP relaxed eight defect structures with PBEsol, and then, with r²SCAN, the best at each charge that the defect held. A relaxation stops, often at its first step in the second functional, once it is predicted to gain under 4 meV more in the first or 8 meV in the second, and that gain is counted. One that runs out of steps may have up to 50 meV left. The size correction (after Kumagai and Oba) uses a static permittivity of 26 to 32 by axis. Of two sites it is on the one that is lowest at a charge of −1, by 0.07 eV in PBEsol. Its other charges were started only there, and on another site its levels may differ.", "Aligned by the mean electrostatic potential, HSE06's valence-band top lies 0.63 eV below r²SCAN's, and its conduction-band bottom 0.57 eV above r²SCAN's, whose gap is 3.18 eV with the supercell's settings. Unless it is said below, a deep level stays put while those edges move, so its depth changes by that edge's shift.", "The formation energies and levels are from single points in our DFT code with r²SCAN, at the same k-point, on the structures that VASP relaxed: the perfect cell's and the defect's at charges of +1, 0 and −1. The elements' energies are our DFT code's too, as the chemical potentials are. The structures, the spins, the orbitals that decide which states count and the relaxation that follows a capture are VASP's. So are r²SCAN's own gap and band edges above.", "At a charge of −1, it has 6 O at 1.83 to 2.12 Å, where Ti had 5 O at 1.76 to 2.02 Å. At a charge of 0, with one unpaired electron and 67% of the atoms' spin on one O, it has 6 O at 1.86 to 2.03 Å, where Ti had 5 O at 1.76 to 2.02 Å. At a charge of +1, with two unpaired electrons and 67% of the atoms' spin on two O, it has 6 O at 1.83 to 2.00 Å, where Ti had 5 O at 1.76 to 2.02 Å.", "At a charge of 0 the defect can capture an electron from the conduction-band bottom, which frees 3.27 eV. The atoms then move, by 1.9 amu^½ Å in mass-weighted distance, and give 1.40 eV to phonons, so the emission peaks at 1.87 eV. Of that relaxation, 0.29 eV is the correction for the cell's size, mostly for the ions' polarisation beyond it. The motion and its forces are only those within the cell. By the forces that set off that motion, the phonons' mean energy is 65 meV, and so the Huang–Rhys factor is 21. That makes the band 0.71 eV wide at half its height in the cold, and 0.77 eV at 300 K. The two states' parabolas cross 0.63 eV up, which is the classical barrier to capture without light. Any error in HSE06's gap passes into these energies. Stiff modes rule the phonons' mean energy, so the Huang–Rhys factor is a lower bound. In our tests in GaN, this method's emission peaks were 0.15 to 0.9 eV too low.", "At a charge of +1, but for the move of the valence-band top to HSE06's, holes are bound hardly more deeply than in the perfect crystal, if at all, and may lie on the host. So that charge isn't counted. Whether a charge more positive than 0 is stable isn't known, since that turns on an energy that this method can't give.", "These numbers aren't settled, and are only for information. With the Fermi level at the valence-band top, the formation energy came out at 1.07 eV at a charge of +1. Counted from the valence-band top, the runs put the level (+1/0) at 0.79 eV.", "O₂ is taken as no richer than at 1000 K and 1 bar, and all else is at 0 K. With the Fermi level less than 1.41 eV below the conduction-band bottom its energy is below zero, so it would form until it had pushed the Fermi level back.", "Another form of this crystal is 2 meV per atom lower, so this one may be unstable to a distortion that this supercell can't hold."]}, "run_times": {"this_property": ["Our DFT code, r²SCAN single point, 5 runs: from 7 s (12 atoms, 72 k-points) to 2.1 min (96 atoms, 1 k-point, spin-polarised) on 4 vCPUs, summing to 5.9 min.", "Our DFT code, HSE06 single point with band energies (12 atoms, 36 k-points, bands at 6 k-points): 52 s on 16 vCPUs (AMD EPYC).", "Our DFT code, r²SCAN single point with band energies (12 atoms, 135 k-points, bands at 4 k-points): 7 s on 4 vCPUs (AMD EPYC).", "Our DFT code, r²SCAN DFPT Γ-point phonons, permittivity and Born charges with their ground state (12 atoms, 72 k-points, further k-points of its own for the field's response): 17 s on 16 vCPUs (AMD EPYC).", "pydefect, finite-size charge corrections, 10 runs: 2 s each on 4 vCPUs (Intel Xeon), summing to 20 s.", "Its runs, timed or not, include those on the perfect crystal, and any on an element, but not those behind its hull of competing phases."]}}